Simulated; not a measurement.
{"formula": "Zr3IBr7", "space_group": "P3m1", "property": "band gap and magnetic moments under pressure", "method": {"name": "r²SCAN+rVV10, from cells of slightly less and more volume with the shape and atoms relaxed, at 0 K", "program": "dft", "known_error": "In our tests of r²SCAN on nine mostly stiff crystals without moments, the gap's dE/d ln V was on average 1.0 eV from the measured one and its dE/dP 7 meV per GPa, though a soft crystal's error per GPa can be many times that, and those tests say nothing of a magnet's slopes."}, "notes": ["Its molecules, chains or layers are only weakly bound to one another, so the modulus, and any slope per GPa, is rough.", "The slopes leave out spin–orbit coupling, which can change them.", "The remaining notes are on the crystal's structure and ground state.", "Without a U, the gap in r²SCAN+rVV10 of a compound with moments on an open d shell can be several times too narrow.", "r²SCAN+rVV10 can choose the wrong magnetic order, or give one to a crystal that really has none."], "caution": "Some of these results are doubtful; see the notes after them.", "structure": {"cell": {"a": 7.44, "c": 6.909}, "sites": [["Zr", "3d", 0.1436, 0.8564, 0], ["I", "1a", 0, 0, 0.3224], ["Br", "1b", "1/3", "2/3", 0.7785], ["Br", "3d", 0.5011, 0.4989, 0.2122], ["Br", "3d", 0.8296, 0.1704, 0.7523]], "relaxed_in": "r²SCAN+rVV10", "starting_structure": "a calculated one from the Alexandria database"}, "values": {"gap_slope_with_pressure_meV_per_GPa": -93.1, "gap_slope_with_log_volume_eV": 1.48, "least_direct_gap_slope_with_log_volume_eV": 0.49, "log_moment_slope_with_log_volume": 0.06, "hydrostatic_bulk_modulus_GPa": 15.9}, "ground_state": {"method": "r²SCAN+rVV10", "program": "dft", "energy_above_hull_meV_per_atom": 0, "band_gap_eV": 0.89, "band_gap_with_spin_orbit_eV": 0.88, "magnetic_order": "ferromagnetic", "kind_of_order_is_decided_in_this_method": false}, "notes_on_the_results": {"notes": ["With 2% less and more volume (steps of 0.02 in ln V), and the shape and atoms relaxed, in the same magnetic order, the pressure changes by +0.35 and −0.29 GPa, which is a bulk modulus of 15.9 GPa. Each 1% of volume changes a by 0.14% and c by 0.72%.", "The r²SCAN+rVV10 gap changes by −31 meV when squeezed and by +28 meV when stretched, so dE/d ln V is 1.48 eV and dE/dP is −93.1 meV per GPa.", "The least direct gap changes by −11 meV when squeezed and by +9 meV when stretched, so its dE/d ln V is 0.49 eV and its dE/dP is −31.0 meV per GPa.", "The integral of the spin density's size, which is 0.21 μB per atom, changes by −0.13% when squeezed and by +0.12% when stretched, so d ln m/d ln V is 0.06. The net moment doesn't change.", "A slope of under 1 eV in the volume is within the method's error, so even its sign is unsure.", "The remaining notes are on the crystal's structure and ground state.", "The magnetic order is undecided, since the lowest states are too close to rank with confidence.", "The gap depends on the order: in r²SCAN+rVV10 and on the same k-points, another state, with opposed spins and no net moment, has a gap that is 0.16 eV wider."]}, "run_times": {"this_property": ["r²SCAN+rVV10 relaxation in a fixed cell, 5 runs (11 atoms, 150 k-points, spin-polarised): from 26 s (3 steps) to 48 s (5 steps) on 16 vCPUs (Intel Xeon), summing to 3.2 min.", "r²SCAN+rVV10 single point with band energies, 3 runs (11 atoms, 150 k-points, spin-polarised): from 14 s to 22 s (both of those: bands at 37 k-points) on 16 vCPUs, summing to 50 s.", "Together these used 65 vCPU-minutes."]}}